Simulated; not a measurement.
{"material": "Te in Au", "family": "solutes and stacking faults in silver and gold", "design": {"metal": "Au", "solute": "Te"}, "subject": "A solute's effect on the intrinsic stacking fault of an fcc metal", "method": "The DFT code: r²SCAN with PAW at 420 eV and Gaussian smearing of 0.2 eV, extrapolated to none. Periodic stacks of six close-packed layers of four atoms, with and without an intrinsic fault, have their atoms relaxed in a fixed cell, on a mesh of 15×15×5 k-points, or 17×17×6 in Cu. A solute's volume comes from the stress in a cube of 108 atoms, which the learned potential PET-OMat relaxes first. It has 6×6×6 k-points, or 3×3×3 where a solute off centre leaves too little symmetry, which moved three solutes' volumes by 0.3 to 0.8 Å³. Solutes from Ti to Co, Nb to Ru and Ta to Os are given a starting spin. If PET-OMat finds that a rattle lowers any stack with the solute, all four start from its rattled minima. Those stacks, and the ones with spin in Ag or Au, have 11×11×4 k-points, or 13×13×5 in Cu.", "check_against_measurements": {"summary": "Six pure metals' faults were compared with the medians of electron microscopy's values (among them Cockayne 1971, Stobbs 1971, Jenkins 1972, Carter 1977, Mills 1989 and Balk 2001), and the ratio between two of them was about 30% off. Five solutes' slopes were 1.6 mJ/m² off for each at.%, against 2.7 for predicting no change: Sn in Ag (Ruff 1967), and in Cu, where ours were all steeper, Al (Carter 1977 and others), Mn (Phil. Mag. A 56, 161, 1987), Zn (Howie 1961) and Ge (J. Phys. Soc. Japan 18 Suppl. II, 118, 1963), the last two being single alloys of 8 to 10 at.% that we set against other studies' pure Cu. A sixth, Mg in Al (Kritzinger 1967), whose measured change is within its own error, was missed by 36. Those slopes took the pure metal as the zero. After tests in thicker stacks the third layer replaced it, and the same five are then 0.95 mJ/m² off, which is no fresh test. Differences between solutes were tested only within Cu, while nothing checks a solute in Au or the added volume.", "properties": {"slope of the stacking-fault energy": {"bar": "missed, with an error of 1.6 mJ/m² on five solutes in Cu and Ag, which is just at the bar and beats the 2.7 of predicting no change, though counting an imprecise measurement in Al would make both about 15, and the slope's zero has since been changed", "least_change_taken_as_resolved": "2.4 mJ/m² per at.%"}}}, "limits": "All is at 0 K. The solute takes the place of a metal atom and lies at random, so it doesn't gather at the fault, and whether it would dissolve or precipitate isn't tested. Each solute has six images of itself two bond lengths away in its layer, with their spins parallel. The third layer is the slope's zero, which leaves out whatever the solute does from afar, as by swelling the lattice. For six solutes in Cu, five of them picked since their third layer lay far from the pure metal's value, stacks of twelve layers gave slopes within 1.0 mJ/m² of these with their own farthest layer as the zero, and within 2.6 with the pure metal as the zero. All four slopes that were checked in Cu were 0.4 to 1.2 mJ/m² too negative, so the sign of a slope smaller than that is unsure. A solute with spin starts from one state in each cell, and no lower one is sought. In the DFT code, another start lowered the unrelaxed stack with the solute beside the fault by 0.04 to 0.06 eV for Ti in Ag, by 0.02 for V in Au, and by under 0.01 for six other pairs. There 0.01 eV is 0.4 mJ/m² in the slope, so the sign of Ti's in Ag is unsure.", "values": [{"property": "volume that one dissolved atom adds", "value": 9.52, "unit": "Å³"}, {"property": "stacking-fault energy of the pure metal", "value": 32.428, "unit": "mJ/m²"}, {"property": "slope of the stacking-fault energy", "value": -7.554, "unit": "mJ/m² per at.%"}], "report": "Au is fcc here, with a = 4.124 Å and a bulk modulus of 153 GPa.\nIn the grain, Te (in place of one Au, 12 neighbours at 2.99 Å and the next at 4.12) changes the volume by +9.52 Å³, or +54% of one Au atom's. The learned potential PET-OMat relaxed that cell, and r²SCAN's forces on it were too small to ask for a further step.\nAt 0 K, the intrinsic stacking fault of pure Au costs 32.4 mJ/m². With Te as a quarter of the first, second or third layer from the fault, it costs -26.2, 12.7 or 40.5. In so thin a stack the solute's images can shift all three alike, so the third is taken as the zero. A random solution has the first two's differences from it on both sides of the fault, so each at.% changes the fault's energy by -7.55 mJ/m².", "cells": [{"cell": "clean grain", "dft_version": "0.2.0", "k_mesh": [6, 6, 6], "energy_eV": -1421658.4147126144, "stress_GPa": [[-0.0061, 0.0, 0.0], [0.0, -0.0061, 0.0], [0.0, 0.0, -0.0061]], "total_site_moment_bohr_magnetons": 0.0, "start_made_by": "the ideal lattice", "start_angstrom": {"symbols": ["Au", "Au", "Au", "Au", "Au", "Au", "Au", "Au", "Au", "Au", "Au", "Au", "Au", "Au", "Au", "Au", "Au", "Au", "Au", "Au", "Au", "Au", "Au", "Au", "Au", "Au", "Au", "Au", "Au", "Au", "Au", "Au", "Au", "Au", "Au", "Au", "Au", "Au", "Au", "Au", "Au", "Au", "Au", "Au", "Au", "Au", "Au", "Au", "Au", "Au", "Au", "Au", "Au", "Au", "Au", "Au", "Au", "Au", "Au", "Au", "Au", "Au", "Au", "Au", "Au", "Au", "Au", "Au", "Au", "Au", "Au", "Au", "Au", "Au", "Au", "Au", "Au", "Au", "Au", "Au", "Au", "Au", "Au", "Au", "Au", "Au", "Au", "Au", "Au", "Au", "Au", "Au", "Au", "Au", "Au", "Au", "Au", "Au", "Au", "Au", "Au", "Au", "Au", "Au", "Au", "Au", "Au", "Au"], "cell": [[12.3729, 0.0, 0.0], [0.0, 12.3729, 0.0], [0.0, 0.0, 12.3729]], "positions": [[0.0, 0.0, 0.0], [0.0, 2.06215, 2.06215], [2.06215, 0.0, 2.06215], [2.06215, 2.06215, 0.0], [0.0, 0.0, 4.1243], [0.0, 2.06215, 6.18645], [2.06215, 0.0, 6.18645], [2.06215, 2.06215, 4.1243], [0.0, 0.0, 8.2486], [0.0, 2.06215, 10.31075], [2.06215, 0.0, 10.31075], [2.06215, 2.06215, 8.2486], [0.0, 4.1243, 0.0], [0.0, 6.18645, 2.06215], [2.06215, 4.1243, 2.06215], [2.06215, 6.18645, 0.0], [0.0, 4.1243, 4.1243], [0.0, 6.18645, 6.18645], [2.06215, 4.1243, 6.18645], [2.06215, 6.18645, 4.1243], [0.0, 4.1243, 8.2486], [0.0, 6.18645, 10.31075], [2.06215, 4.1243, 10.31075], [2.06215, 6.18645, 8.2486], [0.0, 8.2486, 0.0], [0.0, 10.31075, 2.06215], [2.06215, 8.2486, 2.06215], [2.06215, 10.31075, 0.0], [0.0, 8.2486, 4.1243], [0.0, 10.31075, 6.18645], [2.06215, 8.2486, 6.18645], [2.06215, 10.31075, 4.1243], [0.0, 8.2486, 8.2486], [0.0, 10.31075, 10.31075], [2.06215, 8.2486, 10.31075], [2.06215, 10.31075, 8.2486], [4.1243, 0.0, 0.0], [4.1243, 2.06215, 2.06215], [6.18645, 0.0, 2.06215], [6.18645, 2.06215, 0.0], [4.1243, 0.0, 4.1243], [4.1243, 2.06215, 6.18645], [6.18645, 0.0, 6.18645], [6.18645, 2.06215, 4.1243], [4.1243, 0.0, 8.2486], [4.1243, 2.06215, 10.31075], [6.18645, 0.0, 10.31075], [6.18645, 2.06215, 8.2486], [4.1243, 4.1243, 0.0], [4.1243, 6.18645, 2.06215], [6.18645, 4.1243, 2.06215], [6.18645, 6.18645, 0.0], [4.1243, 4.1243, 4.1243], [4.1243, 6.18645, 6.18645], [6.18645, 4.1243, 6.18645], [6.18645, 6.18645, 4.1243], [4.1243, 4.1243, 8.2486], [4.1243, 6.18645, 10.31075], [6.18645, 4.1243, 10.31075], [6.18645, 6.18645, 8.2486], [4.1243, 8.2486, 0.0], [4.1243, 10.31075, 2.06215], [6.18645, 8.2486, 2.06215], [6.18645, 10.31075, 0.0], [4.1243, 8.2486, 4.1243], [4.1243, 10.31075, 6.18645], [6.18645, 8.2486, 6.18645], [6.18645, 10.31075, 4.1243], [4.1243, 8.2486, 8.2486], [4.1243, 10.31075, 10.31075], [6.18645, 8.2486, 10.31075], [6.18645, 10.31075, 8.2486], [8.2486, 0.0, 0.0], [8.2486, 2.06215, 2.06215], [10.31075, 0.0, 2.06215], [10.31075, 2.06215, 0.0], [8.2486, 0.0, 4.1243], [8.2486, 2.06215, 6.18645], [10.31075, 0.0, 6.18645], [10.31075, 2.06215, 4.1243], [8.2486, 0.0, 8.2486], [8.2486, 2.06215, 10.31075], [10.31075, 0.0, 10.31075], [10.31075, 2.06215, 8.2486], [8.2486, 4.1243, 0.0], [8.2486, 6.18645, 2.06215], [10.31075, 4.1243, 2.06215], [10.31075, 6.18645, 0.0], [8.2486, 4.1243, 4.1243], [8.2486, 6.18645, 6.18645], [10.31075, 4.1243, 6.18645], [10.31075, 6.18645, 4.1243], [8.2486, 4.1243, 8.2486], [8.2486, 6.18645, 10.31075], [10.31075, 4.1243, 10.31075], [10.31075, 6.18645, 8.2486], [8.2486, 8.2486, 0.0], [8.2486, 10.31075, 2.06215], [10.31075, 8.2486, 2.06215], [10.31075, 10.31075, 0.0], [8.2486, 8.2486, 4.1243], [8.2486, 10.31075, 6.18645], [10.31075, 8.2486, 6.18645], [10.31075, 10.31075, 4.1243], [8.2486, 8.2486, 8.2486], [8.2486, 10.31075, 10.31075], [10.31075, 8.2486, 10.31075], [10.31075, 10.31075, 8.2486]]}, "relaxed_by_dft_angstrom": {"symbols": ["Au", "Au", "Au", "Au", "Au", "Au", "Au", "Au", "Au", "Au", "Au", "Au", "Au", "Au", "Au", "Au", "Au", "Au", "Au", "Au", "Au", "Au", "Au", "Au", "Au", "Au", "Au", "Au", "Au", "Au", "Au", "Au", "Au", "Au", "Au", "Au", "Au", "Au", "Au", "Au", "Au", "Au", "Au", "Au", "Au", "Au", "Au", "Au", "Au", "Au", "Au", "Au", "Au", "Au", "Au", "Au", "Au", "Au", "Au", "Au", "Au", "Au", "Au", "Au", "Au", "Au", "Au", "Au", "Au", "Au", "Au", "Au", "Au", "Au", "Au", "Au", "Au", "Au", "Au", "Au", "Au", "Au", "Au", "Au", "Au", "Au", "Au", "Au", "Au", "Au", "Au", "Au", "Au", "Au", "Au", "Au", "Au", "Au", "Au", "Au", "Au", "Au", "Au", "Au", "Au", "Au", "Au", "Au"], "cell": [[12.3729, 0.0, 0.0], [0.0, 12.3729, 0.0], [0.0, 0.0, 12.3729]], "positions": [[0.0, 0.0, 0.0], [0.0, 2.06215, 2.06215], [2.06215, 0.0, 2.06215], [2.06215, 2.06215, 0.0], [0.0, 0.0, 4.1243], [0.0, 2.06215, 6.18645], [2.06215, 0.0, 6.18645], [2.06215, 2.06215, 4.1243], [0.0, 0.0, 8.2486], [0.0, 2.06215, 10.31075], [2.06215, 0.0, 10.31075], [2.06215, 2.06215, 8.2486], [0.0, 4.1243, 0.0], [0.0, 6.18645, 2.06215], [2.06215, 4.1243, 2.06215], [2.06215, 6.18645, 0.0], [0.0, 4.1243, 4.1243], [0.0, 6.18645, 6.18645], [2.06215, 4.1243, 6.18645], [2.06215, 6.18645, 4.1243], [0.0, 4.1243, 8.2486], [0.0, 6.18645, 10.31075], [2.06215, 4.1243, 10.31075], [2.06215, 6.18645, 8.2486], [0.0, 8.2486, 0.0], [0.0, 10.31075, 2.06215], [2.06215, 8.2486, 2.06215], [2.06215, 10.31075, 0.0], [0.0, 8.2486, 4.1243], [0.0, 10.31075, 6.18645], [2.06215, 8.2486, 6.18645], [2.06215, 10.31075, 4.1243], [0.0, 8.2486, 8.2486], [0.0, 10.31075, 10.31075], [2.06215, 8.2486, 10.31075], [2.06215, 10.31075, 8.2486], [4.1243, 0.0, 0.0], [4.1243, 2.06215, 2.06215], [6.18645, 0.0, 2.06215], [6.18645, 2.06215, 0.0], [4.1243, 0.0, 4.1243], [4.1243, 2.06215, 6.18645], [6.18645, 0.0, 6.18645], [6.18645, 2.06215, 4.1243], [4.1243, 0.0, 8.2486], [4.1243, 2.06215, 10.31075], [6.18645, 0.0, 10.31075], [6.18645, 2.06215, 8.2486], [4.1243, 4.1243, 0.0], [4.1243, 6.18645, 2.06215], [6.18645, 4.1243, 2.06215], [6.18645, 6.18645, 0.0], [4.1243, 4.1243, 4.1243], [4.1243, 6.18645, 6.18645], [6.18645, 4.1243, 6.18645], [6.18645, 6.18645, 4.1243], [4.1243, 4.1243, 8.2486], [4.1243, 6.18645, 10.31075], [6.18645, 4.1243, 10.31075], [6.18645, 6.18645, 8.2486], [4.1243, 8.2486, 0.0], [4.1243, 10.31075, 2.06215], [6.18645, 8.2486, 2.06215], [6.18645, 10.31075, 0.0], [4.1243, 8.2486, 4.1243], [4.1243, 10.31075, 6.18645], [6.18645, 8.2486, 6.18645], [6.18645, 10.31075, 4.1243], [4.1243, 8.2486, 8.2486], [4.1243, 10.31075, 10.31075], [6.18645, 8.2486, 10.31075], [6.18645, 10.31075, 8.2486], [8.2486, 0.0, 0.0], [8.2486, 2.06215, 2.06215], [10.31075, 0.0, 2.06215], [10.31075, 2.06215, 0.0], [8.2486, 0.0, 4.1243], [8.2486, 2.06215, 6.18645], [10.31075, 0.0, 6.18645], [10.31075, 2.06215, 4.1243], [8.2486, 0.0, 8.2486], [8.2486, 2.06215, 10.31075], [10.31075, 0.0, 10.31075], [10.31075, 2.06215, 8.2486], [8.2486, 4.1243, 0.0], [8.2486, 6.18645, 2.06215], [10.31075, 4.1243, 2.06215], [10.31075, 6.18645, 0.0], [8.2486, 4.1243, 4.1243], [8.2486, 6.18645, 6.18645], [10.31075, 4.1243, 6.18645], [10.31075, 6.18645, 4.1243], [8.2486, 4.1243, 8.2486], [8.2486, 6.18645, 10.31075], [10.31075, 4.1243, 10.31075], [10.31075, 6.18645, 8.2486], [8.2486, 8.2486, 0.0], [8.2486, 10.31075, 2.06215], [10.31075, 8.2486, 2.06215], [10.31075, 10.31075, 0.0], [8.2486, 8.2486, 4.1243], [8.2486, 10.31075, 6.18645], [10.31075, 8.2486, 6.18645], [10.31075, 10.31075, 4.1243], [8.2486, 8.2486, 8.2486], [8.2486, 10.31075, 10.31075], [10.31075, 8.2486, 10.31075], [10.31075, 10.31075, 8.2486]]}}, {"cell": "grain with one Te", "site": "in place of one Au, 12 neighbours at 2.99 Å and the next at 4.12", "energy_from_the_grain_eV": 0.0, "k_mesh": [6, 6, 6], "energy_eV": -1415488.6427545988, "stress_GPa": [[-0.7741, 0.0, -0.0], [0.0, -0.7741, -0.0], [-0.0, -0.0, -0.7741]], "total_site_moment_bohr_magnetons": 0.0, "start_made_by": "relaxation in the learned potential PET-OMat", "start_angstrom": {"symbols": ["Te", "Au", "Au", "Au", "Au", "Au", "Au", "Au", "Au", "Au", "Au", "Au", "Au", "Au", "Au", "Au", "Au", "Au", "Au", "Au", "Au", "Au", "Au", "Au", "Au", "Au", "Au", "Au", "Au", "Au", "Au", "Au", "Au", "Au", "Au", "Au", "Au", "Au", "Au", "Au", "Au", "Au", "Au", "Au", "Au", "Au", "Au", "Au", "Au", "Au", "Au", "Au", "Au", "Au", "Au", "Au", "Au", "Au", "Au", "Au", "Au", "Au", "Au", "Au", "Au", "Au", "Au", "Au", "Au", "Au", "Au", "Au", "Au", "Au", "Au", "Au", "Au", "Au", "Au", "Au", "Au", "Au", "Au", "Au", "Au", "Au", "Au", "Au", "Au", "Au", "Au", "Au", "Au", "Au", "Au", "Au", "Au", "Au", "Au", "Au", "Au", "Au", "Au", "Au", "Au", "Au", "Au", "Au"], "cell": [[12.3729, 0.0, 0.0], [0.0, 12.3729, 0.0], [0.0, 0.0, 12.3729]], "positions": [[0.001142, 0.002503, 0.005775], [0.001142, 2.115127, 2.118399], [2.113766, 0.002503, 2.118399], [2.113766, 2.115127, 0.005775], [0.001142, 0.002503, 4.127816], [0.001142, 2.064112, 6.192225], [2.062751, 0.002503, 6.192225], [2.072135, 2.073496, 4.146495], [0.001142, 0.002503, 8.256634], [0.001142, 2.115127, 10.266051], [2.113766, 0.002503, 10.266051], [2.072135, 2.073496, 8.237955], [0.001142, 4.124544, 0.005775], [0.001142, 6.188953, 2.067384], [2.072135, 4.143223, 2.076768], [2.062751, 6.188953, 0.005775], [0.001142, 4.145723, 4.148995], [0.001142, 6.188953, 6.192225], [2.069089, 4.131061, 6.192225], [2.069089, 6.188953, 4.134333], [0.001142, 4.145723, 8.235455], [0.001142, 6.188953, 10.317066], [2.072135, 4.143223, 10.307682], [2.069089, 6.188953, 8.250117], [0.001142, 8.253362, 0.005775], [0.001142, 10.262779, 2.118399], [2.072135, 8.234683, 2.076768], [2.113766, 10.262779, 0.005775], [0.001142, 8.232183, 4.148995], [0.001142, 10.313794, 6.192225], [2.069089, 8.246845, 6.192225], [2.072135, 10.30441, 4.146495], [0.001142, 8.232183, 8.235455], [0.001142, 10.262779, 10.266051], [2.072135, 8.234683, 10.307682], [2.072135, 10.30441, 8.237955], [4.123183, 0.002503, 0.005775], [4.141862, 2.073496, 2.076768], [6.187592, 0.002503, 2.067384], [6.187592, 2.064112, 0.005775], [4.144362, 0.002503, 4.148995], [4.1297, 2.07045, 6.192225], [6.187592, 0.002503, 6.192225], [6.187592, 2.07045, 4.134333], [4.144362, 0.002503, 8.235455], [4.141862, 2.073496, 10.307682], [6.187592, 0.002503, 10.317066], [6.187592, 2.07045, 8.250117], [4.144362, 4.145723, 0.005775], [4.1297, 6.188953, 2.073722], [6.187592, 4.131061, 2.073722], [6.187592, 6.188953, 0.005775], [4.129546, 4.130908, 4.13418], [4.129195, 6.188953, 6.192225], [6.187592, 4.130556, 6.192225], [6.187592, 6.188953, 4.133828], [4.129546, 4.130908, 8.250271], [4.1297, 6.188953, 10.310728], [6.187592, 4.131061, 10.310728], [6.187592, 6.188953, 8.250622], [4.144362, 8.232183, 0.005775], [4.141862, 10.30441, 2.076768], [6.187592, 8.246845, 2.073722], [6.187592, 10.313794, 0.005775], [4.129546, 8.246999, 4.13418], [4.1297, 10.307456, 6.192225], [6.187592, 8.24735, 6.192225], [6.187592, 10.307456, 4.134333], [4.129546, 8.246999, 8.250271], [4.141862, 10.30441, 10.307682], [6.187592, 8.246845, 10.310728], [6.187592, 10.307456, 8.250117], [8.252001, 0.002503, 0.005775], [8.233322, 2.073496, 2.076768], [10.261418, 0.002503, 2.118399], [10.261418, 2.115127, 0.005775], [8.230822, 0.002503, 4.148995], [8.245483, 2.07045, 6.192225], [10.312432, 0.002503, 6.192225], [10.303048, 2.073496, 4.146495], [8.230822, 0.002503, 8.235455], [8.233322, 2.073496, 10.307682], [10.261418, 0.002503, 10.266051], [10.303048, 2.073496, 8.237955], [8.230822, 4.145723, 0.005775], [8.245483, 6.188953, 2.073722], [10.303048, 4.143223, 2.076768], [10.312432, 6.188953, 0.005775], [8.245637, 4.130908, 4.13418], [8.245989, 6.188953, 6.192225], [10.306095, 4.131061, 6.192225], [10.306095, 6.188953, 4.134333], [8.245637, 4.130908, 8.250271], [8.245483, 6.188953, 10.310728], [10.303048, 4.143223, 10.307682], [10.306095, 6.188953, 8.250117], [8.230822, 8.232183, 0.005775], [8.233322, 10.30441, 2.076768], [10.303048, 8.234683, 2.076768], [10.261418, 10.262779, 0.005775], [8.245637, 8.246999, 4.13418], [8.245483, 10.307456, 6.192225], [10.306095, 8.246845, 6.192225], [10.303048, 10.30441, 4.146495], [8.245637, 8.246999, 8.250271], [8.233322, 10.30441, 10.307682], [10.303048, 8.234683, 10.307682], [10.303048, 10.30441, 8.237955]]}, "relaxed_by_dft_angstrom": {"symbols": ["Te", "Au", "Au", "Au", "Au", "Au", "Au", "Au", "Au", "Au", "Au", "Au", "Au", "Au", "Au", "Au", "Au", "Au", "Au", "Au", "Au", "Au", "Au", "Au", "Au", "Au", "Au", "Au", "Au", "Au", "Au", "Au", "Au", "Au", "Au", "Au", "Au", "Au", "Au", "Au", "Au", "Au", "Au", "Au", "Au", "Au", "Au", "Au", "Au", "Au", "Au", "Au", "Au", "Au", "Au", "Au", "Au", "Au", "Au", "Au", "Au", "Au", "Au", "Au", "Au", "Au", "Au", "Au", "Au", "Au", "Au", "Au", "Au", "Au", "Au", "Au", "Au", "Au", "Au", "Au", "Au", "Au", "Au", "Au", "Au", "Au", "Au", "Au", "Au", "Au", "Au", "Au", "Au", "Au", "Au", "Au", "Au", "Au", "Au", "Au", "Au", "Au", "Au", "Au", "Au", "Au", "Au", "Au"], "cell": [[12.3729, 0.0, 0.0], [0.0, 12.3729, 0.0], [0.0, 0.0, 12.3729]], "positions": [[0.001142, 0.002503, 0.005775], [0.001142, 2.115127, 2.118399], [2.113766, 0.002503, 2.118399], [2.113766, 2.115127, 0.005775], [0.001142, 0.002503, 4.127816], [0.001142, 2.064112, 6.192225], [2.062751, 0.002503, 6.192225], [2.072135, 2.073496, 4.146495], [0.001142, 0.002503, 8.256634], [0.001142, 2.115127, 10.266051], [2.113766, 0.002503, 10.266051], [2.072135, 2.073496, 8.237955], [0.001142, 4.124544, 0.005775], [0.001142, 6.188953, 2.067384], [2.072135, 4.143223, 2.076768], [2.062751, 6.188953, 0.005775], [0.001142, 4.145723, 4.148995], [0.001142, 6.188953, 6.192225], [2.069089, 4.131061, 6.192225], [2.069089, 6.188953, 4.134333], [0.001142, 4.145723, 8.235455], [0.001142, 6.188953, 10.317066], [2.072135, 4.143223, 10.307682], [2.069089, 6.188953, 8.250117], [0.001142, 8.253362, 0.005775], [0.001142, 10.262779, 2.118399], [2.072135, 8.234683, 2.076768], [2.113766, 10.262779, 0.005775], [0.001142, 8.232183, 4.148995], [0.001142, 10.313794, 6.192225], [2.069089, 8.246845, 6.192225], [2.072135, 10.30441, 4.146495], [0.001142, 8.232183, 8.235455], [0.001142, 10.262779, 10.266051], [2.072135, 8.234683, 10.307682], [2.072135, 10.30441, 8.237955], [4.123183, 0.002503, 0.005775], [4.141862, 2.073496, 2.076768], [6.187592, 0.002503, 2.067384], [6.187592, 2.064112, 0.005775], [4.144362, 0.002503, 4.148995], [4.1297, 2.07045, 6.192225], [6.187592, 0.002503, 6.192225], [6.187592, 2.07045, 4.134333], [4.144362, 0.002503, 8.235455], [4.141862, 2.073496, 10.307682], [6.187592, 0.002503, 10.317066], [6.187592, 2.07045, 8.250117], [4.144362, 4.145723, 0.005775], [4.1297, 6.188953, 2.073722], [6.187592, 4.131061, 2.073722], [6.187592, 6.188953, 0.005775], [4.129546, 4.130908, 4.13418], [4.129195, 6.188953, 6.192225], [6.187592, 4.130556, 6.192225], [6.187592, 6.188953, 4.133828], [4.129546, 4.130908, 8.250271], [4.1297, 6.188953, 10.310728], [6.187592, 4.131061, 10.310728], [6.187592, 6.188953, 8.250622], [4.144362, 8.232183, 0.005775], [4.141862, 10.30441, 2.076768], [6.187592, 8.246845, 2.073722], [6.187592, 10.313794, 0.005775], [4.129546, 8.246999, 4.13418], [4.1297, 10.307456, 6.192225], [6.187592, 8.24735, 6.192225], [6.187592, 10.307456, 4.134333], [4.129546, 8.246999, 8.250271], [4.141862, 10.30441, 10.307682], [6.187592, 8.246845, 10.310728], [6.187592, 10.307456, 8.250117], [8.252001, 0.002503, 0.005775], [8.233322, 2.073496, 2.076768], [10.261418, 0.002503, 2.118399], [10.261418, 2.115127, 0.005775], [8.230822, 0.002503, 4.148995], [8.245484, 2.07045, 6.192225], [10.312433, 0.002503, 6.192225], [10.303049, 2.073496, 4.146495], [8.230822, 0.002503, 8.235455], [8.233322, 2.073496, 10.307682], [10.261418, 0.002503, 10.266051], [10.303049, 2.073496, 8.237955], [8.230822, 4.145723, 0.005775], [8.245484, 6.188953, 2.073722], [10.303049, 4.143223, 2.076768], [10.312433, 6.188953, 0.005775], [8.245637, 4.130908, 4.13418], [8.245989, 6.188953, 6.192225], [10.306095, 4.131061, 6.192225], [10.306095, 6.188953, 4.134333], [8.245637, 4.130908, 8.250271], [8.245484, 6.188953, 10.310728], [10.303049, 4.143223, 10.307682], [10.306095, 6.188953, 8.250117], [8.230822, 8.232183, 0.005775], [8.233322, 10.30441, 2.076768], [10.303049, 8.234683, 2.076768], [10.261418, 10.262779, 0.005775], [8.245637, 8.246999, 4.13418], [8.245484, 10.307456, 6.192225], [10.306095, 8.246845, 6.192225], [10.303049, 10.30441, 4.146495], [8.245637, 8.246999, 8.250271], [8.233322, 10.30441, 10.307682], [10.303049, 8.234683, 10.307682], [10.303049, 10.30441, 8.237955]]}}, {"cell": "close-packed stack, pure, with no fault", "dft_version": "0.2.0", "k_mesh": [15, 15, 5], "energy_eV": -315924.10330173257, "stress_GPa": [[-0.015, 0.0, -0.0], [0.0, -0.015, -0.0], [-0.0, -0.0, -0.097]], "total_site_moment_bohr_magnetons": 0.0, "start_made_by": "the ideal lattice", "start_angstrom": {"symbols": ["Au", "Au", "Au", "Au", "Au", "Au", "Au", "Au", "Au", "Au", "Au", "Au", "Au", "Au", "Au", "Au", "Au", "Au", "Au", "Au", "Au", "Au", "Au", "Au"], "cell": [[5.832217, -0.0, -0.0], [2.916108, 5.050848, -0.0], [0.0, -0.0, 14.285955]], "positions": [[0.0, 0.0, 0.0], [1.458054, 2.525424, -0.0], [2.916108, -0.0, -0.0], [4.374163, 2.525424, -0.0], [1.458054, 0.841808, 2.380993], [2.916108, 3.367232, 2.380993], [4.374163, 0.841808, 2.380993], [5.832217, 3.367232, 2.380993], [2.916108, 1.683616, 4.761985], [4.374163, 4.20904, 4.761985], [5.832217, 1.683616, 4.761985], [7.290271, 4.20904, 4.761985], [4.374163, 2.525424, 7.142978], [2.916108, -0.0, 7.142978], [1.458054, 2.525424, 7.142978], [-0.0, -0.0, 7.142978], [5.832217, 3.367232, 9.52397], [4.374163, 0.841808, 9.52397], [2.916108, 3.367232, 9.52397], [1.458054, 0.841808, 9.52397], [7.290271, 4.20904, 11.904963], [5.832217, 1.683616, 11.904963], [4.374163, 4.20904, 11.904963], [2.916108, 1.683616, 11.904963]]}, "relaxed_by_dft_angstrom": {"symbols": ["Au", "Au", "Au", "Au", "Au", "Au", "Au", "Au", "Au", "Au", "Au", "Au", "Au", "Au", "Au", "Au", "Au", "Au", "Au", "Au", "Au", "Au", "Au", "Au"], "cell": [[5.832217, 0.0, 0.0], [2.916108, 5.050848, 0.0], [0.0, 0.0, 14.285955]], "positions": [[0.0, 0.0, 0.0], [1.458054, 2.525424, 0.0], [2.916109, 0.0, 0.0], [4.374163, 2.525424, 0.0], [1.458054, 0.841808, 2.380993], [2.916108, 3.367232, 2.380993], [4.374163, 0.841808, 2.380993], [5.832217, 3.367232, 2.380993], [2.916108, 1.683616, 4.761985], [4.374162, 4.20904, 4.761985], [5.832217, 1.683616, 4.761985], [7.290271, 4.20904, 4.761985], [4.374163, 2.525424, 7.142978], [2.916109, 0.0, 7.142978], [1.458054, 2.525424, 7.142978], [0.0, 0.0, 7.142978], [5.832217, 3.367232, 9.52397], [4.374163, 0.841808, 9.52397], [2.916108, 3.367232, 9.52397], [1.458054, 0.841808, 9.52397], [7.290271, 4.20904, 11.904963], [5.832217, 1.683616, 11.904963], [4.374162, 4.20904, 11.904963], [2.916108, 1.683616, 11.904963]]}}, {"cell": "close-packed stack, pure, with a fault", "dft_version": "0.2.0", "k_mesh": [15, 15, 5], "energy_eV": -315924.04367956345, "stress_GPa": [[0.1428, 0.0055, 0.0061], [0.0055, 0.1492, -0.0035], [0.0061, -0.0035, -0.6227]], "total_site_moment_bohr_magnetons": 0.0, "start_made_by": "the ideal lattice", "start_angstrom": {"symbols": ["Au", "Au", "Au", "Au", "Au", "Au", "Au", "Au", "Au", "Au", "Au", "Au", "Au", "Au", "Au", "Au", "Au", "Au", "Au", "Au", "Au", "Au", "Au", "Au"], "cell": [[5.832217, -0.0, -0.0], [2.916108, 5.050848, -0.0], [-1.458054, 0.841808, 14.285955]], "positions": [[0.0, 0.0, 0.0], [1.458054, 2.525424, -0.0], [2.916108, -0.0, -0.0], [4.374163, 2.525424, -0.0], [1.458054, 0.841808, 2.380993], [2.916108, 3.367232, 2.380993], [4.374163, 0.841808, 2.380993], [5.832217, 3.367232, 2.380993], [2.916108, 1.683616, 4.761985], [4.374163, 4.20904, 4.761985], [5.832217, 1.683616, 4.761985], [7.290271, 4.20904, 4.761985], [4.374163, 2.525424, 7.142978], [5.832217, 5.050848, 7.142978], [1.458054, 2.525424, 7.142978], [2.916108, 5.050848, 7.142978], [5.832217, 3.367232, 9.52397], [4.374163, 0.841808, 9.52397], [2.916108, 3.367232, 9.52397], [1.458054, 0.841808, 9.52397], [1.458054, 4.20904, 11.904963], [0.0, 1.683616, 11.904963], [4.374163, 4.20904, 11.904963], [2.916108, 1.683616, 11.904963]]}, "relaxed_by_dft_angstrom": {"symbols": ["Au", "Au", "Au", "Au", "Au", "Au", "Au", "Au", "Au", "Au", "Au", "Au", "Au", "Au", "Au", "Au", "Au", "Au", "Au", "Au", "Au", "Au", "Au", "Au"], "cell": [[5.832217, 0.0, 0.0], [2.916108, 5.050848, 0.0], [-1.458054, 0.841808, 14.285955]], "positions": [[-7.6e-05, 4.4e-05, 0.008715], [1.457978, 2.525468, 0.008715], [2.916033, 4.4e-05, 0.008715], [4.374087, 2.525468, 0.008715], [1.45807, 0.841799, 2.394103], [2.916124, 3.367223, 2.394103], [4.374178, 0.841799, 2.394103], [5.832232, 3.367223, 2.394103], [2.916099, 1.683621, 4.766628], [4.374153, 4.209045, 4.766628], [5.832208, 1.683621, 4.766628], [7.290262, 4.209045, 4.766628], [4.374172, 2.525419, 7.138335], [5.832226, 5.050843, 7.138335], [1.458063, 2.525419, 7.138335], [2.916117, 5.050843, 7.138335], [5.832201, 3.367241, 9.51086], [4.374147, 0.841817, 9.51086], [2.916093, 3.367241, 9.51086], [1.458039, 0.841817, 9.51086], [1.45813, 4.208996, 11.896248], [7.6e-05, 1.683572, 11.896248], [4.374238, 4.208996, 11.896248], [2.916184, 1.683572, 11.896248]]}}, {"cell": "close-packed stack, one Te, with no fault", "k_mesh": [15, 15, 5], "energy_eV": -309754.28497571277, "stress_GPa": [[0.0874, 0.0, -0.0], [0.0, 0.0874, -0.0], [-0.0, -0.0, -0.0974]], "total_site_moment_bohr_magnetons": 0.0, "start_made_by": "the ideal lattice", "start_angstrom": {"symbols": ["Te", "Au", "Au", "Au", "Au", "Au", "Au", "Au", "Au", "Au", "Au", "Au", "Au", "Au", "Au", "Au", "Au", "Au", "Au", "Au", "Au", "Au", "Au", "Au"], "cell": [[5.876057, 0.0, -0.0], [2.938029, 5.088815, -0.0], [0.0, 0.0, 14.393342]], "positions": [[0.0, 0.0, 0.0], [1.469014, 2.544407, -0.0], [2.938029, 0.0, -0.0], [4.407043, 2.544407, -0.0], [1.469014, 0.848136, 2.39889], [2.938029, 3.392543, 2.39889], [4.407043, 0.848136, 2.39889], [5.876057, 3.392543, 2.39889], [2.938029, 1.696272, 4.797781], [4.407043, 4.240679, 4.797781], [5.876057, 1.696272, 4.797781], [7.345072, 4.240679, 4.797781], [4.407043, 2.544407, 7.196671], [2.938029, 0.0, 7.196671], [1.469014, 2.544407, 7.196671], [-0.0, 0.0, 7.196671], [5.876057, 3.392543, 9.595561], [4.407043, 0.848136, 9.595561], [2.938029, 3.392543, 9.595561], [1.469014, 0.848136, 9.595561], [7.345072, 4.240679, 11.994452], [5.876057, 1.696272, 11.994452], [4.407043, 4.240679, 11.994452], [2.938029, 1.696272, 11.994452]]}, "relaxed_by_dft_angstrom": {"symbols": ["Te", "Au", "Au", "Au", "Au", "Au", "Au", "Au", "Au", "Au", "Au", "Au", "Au", "Au", "Au", "Au", "Au", "Au", "Au", "Au", "Au", "Au", "Au", "Au"], "cell": [[5.876057, 0.0, 0.0], [2.938029, 5.088815, 0.0], [0.0, 0.0, 14.393342]], "positions": [[-0.0, -0.0, -0.0], [1.469014, 2.544407, 0.0], [2.938028, -0.0, 0.0], [4.407043, 2.544407, 0.0], [1.487981, 0.859086, 2.49602], [2.938029, 3.370643, 2.49602], [4.388077, 0.859086, 2.49602], [5.876057, 3.392543, 2.418152], [2.938029, 1.696272, 4.864359], [4.412319, 4.237633, 4.832569], [5.876057, 1.702363, 4.832569], [7.339796, 4.237633, 4.832569], [4.407043, 2.544407, 7.196671], [2.938028, -0.0, 7.196671], [1.469014, 2.544407, 7.196671], [-0.0, -0.0, 7.196671], [5.876057, 3.392543, 9.528983], [4.401767, 0.851182, 9.560773], [2.938029, 3.386451, 9.560773], [1.47429, 0.851182, 9.560773], [7.326105, 4.229729, 11.897322], [5.876057, 1.718172, 11.897322], [4.426009, 4.229729, 11.897322], [2.938029, 1.696272, 11.97519]]}}, {"cell": "close-packed stack, one Te in layer 1 from a fault", "k_mesh": [15, 15, 5], "energy_eV": -309754.33380344405, "stress_GPa": [[0.1836, -0.0041, -0.0025], [-0.0041, 0.1789, 0.0014], [-0.0025, 0.0014, -0.1015]], "total_site_moment_bohr_magnetons": 0.0, "start_made_by": "the ideal lattice", "start_angstrom": {"symbols": ["Te", "Au", "Au", "Au", "Au", "Au", "Au", "Au", "Au", "Au", "Au", "Au", "Au", "Au", "Au", "Au", "Au", "Au", "Au", "Au", "Au", "Au", "Au", "Au"], "cell": [[5.876057, 0.0, -0.0], [2.938029, 5.088815, -0.0], [-1.469014, 0.848136, 14.393342]], "positions": [[0.0, 0.0, 0.0], [1.469014, 2.544407, -0.0], [2.938029, 0.0, -0.0], [4.407043, 2.544407, -0.0], [1.469014, 0.848136, 2.39889], [2.938029, 3.392543, 2.39889], [4.407043, 0.848136, 2.39889], [5.876057, 3.392543, 2.39889], [2.938029, 1.696272, 4.797781], [4.407043, 4.240679, 4.797781], [5.876057, 1.696272, 4.797781], [7.345072, 4.240679, 4.797781], [4.407043, 2.544407, 7.196671], [5.876057, 5.088815, 7.196671], [1.469014, 2.544407, 7.196671], [2.938029, 5.088815, 7.196671], [5.876057, 3.392543, 9.595561], [4.407043, 0.848136, 9.595561], [2.938029, 3.392543, 9.595561], [1.469014, 0.848136, 9.595561], [1.469014, 4.240679, 11.994452], [-0.0, 1.696272, 11.994452], [4.407043, 4.240679, 11.994452], [2.938029, 1.696272, 11.994452]]}, "relaxed_by_dft_angstrom": {"symbols": ["Te", "Au", "Au", "Au", "Au", "Au", "Au", "Au", "Au", "Au", "Au", "Au", "Au", "Au", "Au", "Au", "Au", "Au", "Au", "Au", "Au", "Au", "Au", "Au"], "cell": [[5.876057, 0.0, 0.0], [2.938029, 5.088815, 0.0], [-1.469014, 0.848136, 14.393342]], "positions": [[0.002996, -0.00173, -0.042501], [1.479303, 2.538467, 0.013882], [2.939287, 0.010177, 0.018165], [4.398858, 2.538229, 0.018165], [1.483602, 0.859158, 2.500303], [2.935777, 3.374399, 2.500303], [4.389142, 0.858471, 2.501392], [5.875544, 3.392839, 2.40515], [2.935534, 1.697712, 4.871585], [4.413862, 4.236742, 4.826237], [5.875471, 1.705378, 4.830683], [7.336892, 4.236633, 4.830683], [4.410174, 2.546343, 7.195597], [5.875946, 5.085135, 7.195597], [1.464866, 2.546802, 7.204458], [2.93807, 5.088791, 7.18646], [5.863189, 3.399973, 9.555057], [4.407673, 0.847772, 9.545871], [2.949765, 3.398972, 9.550273], [1.469315, 0.834757, 9.550273], [1.471345, 4.216658, 11.8909], [0.021968, 1.706264, 11.8909], [4.40732, 4.24052, 11.999038], [2.918902, 1.707314, 11.894947]]}}, {"cell": "close-packed stack, one Te in layer 2 from a fault", "k_mesh": [15, 15, 5], "energy_eV": -309754.2613058943, "stress_GPa": [[0.2412, 0.0028, 0.0011], [0.0028, 0.2444, -0.0006], [0.0011, -0.0006, -0.4422]], "total_site_moment_bohr_magnetons": 0.0, "start_made_by": "the ideal lattice", "start_angstrom": {"symbols": ["Au", "Au", "Au", "Au", "Te", "Au", "Au", "Au", "Au", "Au", "Au", "Au", "Au", "Au", "Au", "Au", "Au", "Au", "Au", "Au", "Au", "Au", "Au", "Au"], "cell": [[5.876057, 0.0, -0.0], [2.938029, 5.088815, -0.0], [-1.469014, 0.848136, 14.393342]], "positions": [[0.0, 0.0, 0.0], [1.469014, 2.544407, -0.0], [2.938029, 0.0, -0.0], [4.407043, 2.544407, -0.0], [1.469014, 0.848136, 2.39889], [2.938029, 3.392543, 2.39889], [4.407043, 0.848136, 2.39889], [5.876057, 3.392543, 2.39889], [2.938029, 1.696272, 4.797781], [4.407043, 4.240679, 4.797781], [5.876057, 1.696272, 4.797781], [7.345072, 4.240679, 4.797781], [4.407043, 2.544407, 7.196671], [5.876057, 5.088815, 7.196671], [1.469014, 2.544407, 7.196671], [2.938029, 5.088815, 7.196671], [5.876057, 3.392543, 9.595561], [4.407043, 0.848136, 9.595561], [2.938029, 3.392543, 9.595561], [1.469014, 0.848136, 9.595561], [1.469014, 4.240679, 11.994452], [-0.0, 1.696272, 11.994452], [4.407043, 4.240679, 11.994452], [2.938029, 1.696272, 11.994452]]}, "relaxed_by_dft_angstrom": {"symbols": ["Au", "Au", "Au", "Au", "Te", "Au", "Au", "Au", "Au", "Au", "Au", "Au", "Au", "Au", "Au", "Au", "Au", "Au", "Au", "Au", "Au", "Au", "Au", "Au"], "cell": [[5.876057, 0.0, 0.0], [2.938029, 5.088815, 0.0], [-1.469014, 0.848136, 14.393342]], "positions": [[-0.022293, -0.011717, -0.084621], [1.468015, 2.569572, -0.084621], [2.959087, -0.012158, -0.090434], [4.407238, 2.544295, -0.012836], [1.470738, 0.84714, 2.356129], [2.940744, 3.390976, 2.42057], [4.407492, 0.849559, 2.419045], [5.875049, 3.391442, 2.419045], [2.955609, 1.705699, 4.89552], [4.407669, 4.220741, 4.89552], [5.859981, 1.705553, 4.893729], [7.34555, 4.240403, 4.821286], [4.407686, 2.544036, 7.265539], [5.880922, 5.086007, 7.22522], [1.46856, 2.549723, 7.225511], [2.933198, 5.086551, 7.225511], [5.879833, 3.395054, 9.589247], [4.406756, 0.843611, 9.589247], [2.933112, 3.395382, 9.584851], [1.468468, 0.848451, 9.584305], [1.475784, 4.236771, 11.953978], [-0.00142, 1.697092, 11.950035], [4.399168, 4.236331, 11.945822], [2.937857, 1.705266, 11.945822]]}}, {"cell": "close-packed stack, one Te in layer 3 from a fault", "k_mesh": [15, 15, 5], "energy_eV": -309754.2094395672, "stress_GPa": [[0.2629, 0.0012, 0.003], [0.0012, 0.2643, -0.0017], [0.003, -0.0017, -0.6268]], "total_site_moment_bohr_magnetons": 0.0, "start_made_by": "the ideal lattice", "start_angstrom": {"symbols": ["Au", "Au", "Au", "Au", "Au", "Au", "Au", "Au", "Te", "Au", "Au", "Au", "Au", "Au", "Au", "Au", "Au", "Au", "Au", "Au", "Au", "Au", "Au", "Au"], "cell": [[5.876057, 0.0, -0.0], [2.938029, 5.088815, -0.0], [-1.469014, 0.848136, 14.393342]], "positions": [[0.0, 0.0, 0.0], [1.469014, 2.544407, -0.0], [2.938029, 0.0, -0.0], [4.407043, 2.544407, -0.0], [1.469014, 0.848136, 2.39889], [2.938029, 3.392543, 2.39889], [4.407043, 0.848136, 2.39889], [5.876057, 3.392543, 2.39889], [2.938029, 1.696272, 4.797781], [4.407043, 4.240679, 4.797781], [5.876057, 1.696272, 4.797781], [7.345072, 4.240679, 4.797781], [4.407043, 2.544407, 7.196671], [5.876057, 5.088815, 7.196671], [1.469014, 2.544407, 7.196671], [2.938029, 5.088815, 7.196671], [5.876057, 3.392543, 9.595561], [4.407043, 0.848136, 9.595561], [2.938029, 3.392543, 9.595561], [1.469014, 0.848136, 9.595561], [1.469014, 4.240679, 11.994452], [-0.0, 1.696272, 11.994452], [4.407043, 4.240679, 11.994452], [2.938029, 1.696272, 11.994452]]}, "relaxed_by_dft_angstrom": {"symbols": ["Au", "Au", "Au", "Au", "Au", "Au", "Au", "Au", "Te", "Au", "Au", "Au", "Au", "Au", "Au", "Au", "Au", "Au", "Au", "Au", "Au", "Au", "Au", "Au"], "cell": [[5.876057, 0.0, 0.0], [2.938029, 5.088815, 0.0], [-1.469014, 0.848136, 14.393342]], "positions": [[0.000763, -0.000441, -0.060884], [1.466535, 2.545839, -0.025558], [2.939263, -0.005531, -0.021119], [4.41245, 2.546104, -0.021119], [1.448345, 0.837534, 2.31535], [2.936876, 3.415744, 2.31535], [4.427065, 0.836576, 2.316924], [5.876175, 3.392475, 2.392887], [2.938158, 1.696197, 4.79891], [4.406884, 4.240771, 4.800407], [5.876414, 1.696337, 4.801785], [7.345193, 4.240337, 4.801785], [4.426436, 2.555919, 7.285718], [5.875785, 5.066265, 7.285718], [1.449363, 2.555753, 7.288254], [2.938133, 5.088755, 7.210736], [5.873303, 3.394134, 9.651806], [4.411825, 0.845375, 9.61293], [2.938882, 3.399489, 9.616931], [1.463426, 0.843924, 9.616931], [1.472339, 4.239885, 11.9849], [0.00235, 1.69379, 11.9849], [4.403964, 4.242457, 11.999052], [2.934875, 1.698092, 11.98083]]}}], "run_times": ["r²SCAN equation of state in the DFT code (1 atoms): 14 s on 16 vCPUs (Intel Xeon).", "vibrations with the learned potential PET-OMat (108 atoms): 68 s on 16 vCPUs (Intel Xeon).", "search for sites, and vibrations, with the learned potential PET-OMat (108 atoms): 93 s on 16 vCPUs (AMD EPYC).", "r²SCAN relaxation, 4 runs (24 to 108 atoms): 36 to 185 s each on 16 vCPUs (AMD EPYC).", "r²SCAN relaxation, 4 runs (24 atoms): 57 to 493 s each on 60 vCPUs (AMD EPYC).", "search for states of lower symmetry with the learned potential PET-OMat (24 atoms): 19 s on 16 vCPUs (AMD EPYC)."]}